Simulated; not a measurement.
{"formula": "CsPu(PO4)2", "space_group": "P-3", "property": "effective masses", "method": {"name": "r²SCAN without spin–orbit coupling or phonons, as the bare bands' conductivity masses, averaged over each edge's carriers at 300 K", "program": "The DFT code and BoltzTraP2 26.3.1"}, "notes": ["A carrier's mass is the harmonic mean over directions.", "The distance to the next band is the least at one k-point, among the states within 0.1 eV of the edge.", "A density-of-states mass is that of one band with both spins which would hold as many carriers.", "The moments are held in their order, which a real crystal may have lost at 300 K. Another order, even of nearly the same energy, can halve or double a heavy mass.", "Values are capped at 50 mₑ. A heavier mass is only rough, and the interpolation's noise can make it far too light.", "In reality an actinide's 5f bands are much changed by spin–orbit coupling and by correlation, which are left out, so the figures for any edge that is made of them are only a rough guide.", "Coordinates of k are in the reciprocal axes of the conventional cell.", "The remaining notes are on the crystal's structure and ground state.", "A partly filled 5f shell has several states in r²SCAN, and a calculation can end in one that is up to 0.1 eV per atom above the lowest, with another gap and another ranking of the magnetic orders.", "r²SCAN puts the filled 5f levels of plutonium too high and the empty ones too low, so the real gap may be much wider than r²SCAN's, as it was by 1.5 to 2 eV in our tests of three dioxides.", "r²SCAN can choose the wrong magnetic order, or give one to a crystal that really has none."], "caution": "Some of these results are doubtful; see the notes after them.", "structure": {"cell": {"a": 5.117, "c": 9.217}, "sites": [["Cs", "1a", 0, 0, 0], ["Pu", "1b", 0, 0, 0.5], ["P", "2d", "1/3", "2/3", 0.2954], ["O", "2d", "1/3", "2/3", 0.1346], ["O", "6g", 0.0746, 0.3649, 0.36]], "relaxed_in": "r²SCAN", "starting_structure": "a calculated one from the Alexandria database"}, "values": {"electron_mass_mₑ": "over 50", "electron_masses_by_direction_mₑ": {"in the ab plane": "over 50", "along c": "over 50"}, "electron_density_of_states_mass_mₑ": 21, "effective_density_of_conduction_states_at_300_K_per_cm3": 2.4e+21, "conduction_bottom_at": "near k = (0.64, −0.32, 0.39)", "distance_to_the_next_conduction_band_of_its_spin_eV": 0.3, "distance_to_the_conduction_bottom_of_the_other_spin_eV": 0.46, "hole_mass_mₑ": 5.5, "hole_masses_by_direction_mₑ": {"in the ab plane": 5.0, "along c": 6.8}, "hole_density_of_states_mass_mₑ": 8.8, "effective_density_of_valence_states_at_300_K_per_cm3": 6.5e+20, "valence_top_at": "Γ", "distance_to_the_next_valence_band_of_its_spin_eV": 0.0, "distance_to_the_valence_top_of_the_other_spin_eV": 0.27}, "ground_state": {"method": "r²SCAN", "program": "dft", "energy_above_hull_meV_per_atom": 38, "magnetic_order": "ferromagnetic"}, "notes_on_the_results": {"notes": ["Electrons, whose edge lies at a point near k = (0.64, −0.32, 0.39): 66 mₑ in the ab plane and 10000 along c, with a harmonic mean of 98. Their density-of-states mass, that of one band with both spins which would hold as many carriers as all their valleys do, is 21.2 mₑ. At the edge's own wavevector, the next band of its spin lies 0.54 eV higher. Among the states within 0.1 eV of the edge, that vertical distance falls to about 0.30 eV. The other spin's edge lies about 0.46 eV higher.", "Two bands of one spin meet at the valence top, to within 5 meV.", "HSE06 leaves no gap, so the real crystal may be a semimetal without these band edges.", "The remaining notes are on the crystal's structure and ground state.", "The ground state's moments on plutonium are the spins alone, without the orbital moments that spin–orbit coupling brings. The real moments on plutonium, and their order, may be quite different, or they may vanish."], "on_the_method": {"known_error": "We have no test on magnets or on bands as narrow as its electrons' and holes', whose masses depend strongly on the functional, and whose real carriers often hop as small polarons."}}, "run_times": {"this_property": ["r²SCAN single point with band energies, 6 runs (12 atoms, 256 k-points, spin-polarised): from 10 s (bands at 1 k-point) to 64 s (bands at 299 k-points) on 16 vCPUs, summing to 3.4 min.", "BoltzTraP2, band interpolation and Boltzmann transport (12 atoms, 12 bands, 371 irreducible k-points): 15 s on 4 vCPUs (Intel Xeon).", "Together these used 55 vCPU-minutes."]}}